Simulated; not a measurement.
{"series": "On amorphous Al₂O₃ with 7.2 F per nm², one Al atom takes one Br after another", "what_changes": "their number", "about": "These values are gathered from the members' own records, and the series may have further members that aren't given here. A pair of members is compared in the methods that have both. The methods disagree on it if two put it in opposite orders, each by more than any stated margin, and it's otherwise too close to tell if one is within that margin. Signs are counted likewise. A percentage is null where the mean size is within the margin. Agreement between methods doesn't show that they're right.", "quantities": [{"quantity": "the energy to take up the last ligand from its acid, in eV", "methods_and_checks": ["A model of a step in thermal atomic layer etching. Materials and reagents are varied systematically, so this pair needn't be a known or workable etch. Each value is the energy of its equation's right side less the left, so a large positive one is a very unfavourable step. What isn't in square brackets is a gas. Each gas is the one written molecule, though some would condense or form dimers, as those of Al and Ga do strongly. Plane-wave PAW DFT, with no zero-point terms. Learned potentials proposed the structures, r²SCAN+rVV10 converged them, and any other method is a single point on those. RPBE has no dispersion term, so can put a state that dispersion binds, as it does a large adsorbed molecule, far too high. This sort missed our check against the temperatures at which chlorosilanes and TiCl₄ begin to etch fluoride powders, which tests only an order. Over 17 cases, the energy of an atom's whole removal from one flat face in r²SCAN+rVV10 put 28 of 38 like pairs (74%) in the measured order, where the mark was 75% and chance gives 50%. Those cases rest on seven slabs, and no other ligand or sort of surface was tested. With two or more ligands on the atom, one search alone can miss a far lower form. "], "members": [{"member": "1", "note": "[surface] + HBr → [Al with 1 Br] + HF. The whole face can rebuild to a lower form. Its own record lists a doubt.", "r²SCAN+rVV10": 0.25, "HSE06-D3(BJ)": 0.09, "rev-vdW-DF2": 0.27, "RPBE": 0.33, "ωB97M-V": 0.21}, {"member": "2", "note": "[Al with 1 Br] + HBr → [Al with 2 Br] + HF. The whole face can rebuild to a lower form. Its own record lists a doubt.", "r²SCAN+rVV10": 0.41, "HSE06-D3(BJ)": 0.17, "rev-vdW-DF2": 0.34, "RPBE": 0.28, "ωB97M-V": 0.35}, {"member": "3", "note": "[Al with 2 Br] + HBr → [Al with 3 Br] + HF. With 3 Br, the Al atom has moved 2.4 Å from its site. By DFT, the surface with 3 Br on its Al atom and 3 F fewer is metastable by about 0.6 eV. The whole face can rebuild to a lower form. Its own record lists a doubt.", "r²SCAN+rVV10": 0.9, "HSE06-D3(BJ)": 0.73, "rev-vdW-DF2": 0.83, "RPBE": 0.92, "ωB97M-V": 0.76}], "agreement": {"margin": 0.03, "all methods but RPBE": {"on_each_member's_sign": {"agree": 3, "disagree": 0}, "on_each_pair's_order": {"agree": 3, "disagree": 0}}, "all methods": {"on_each_member's_sign": {"agree": 3, "disagree": 0}, "on_each_pair's_order": {"agree": 2, "disagree": 1}}, "HSE06-D3(BJ) against r²SCAN+rVV10": {"on_each_member's_sign": {"agree": 3, "disagree": 0}, "on_each_pair's_order": {"agree": 3, "disagree": 0}, "mean_difference": -0.19, "mean_absolute_difference_as_percent_of_the_mean_size": 36.5, "mean_absolute_difference_in_changes_between_members_as_percent_of_their_mean_size": 12.3}, "rev-vdW-DF2 against r²SCAN+rVV10": {"on_each_member's_sign": {"agree": 3, "disagree": 0}, "on_each_pair's_order": {"agree": 3, "disagree": 0}, "mean_difference": -0.04, "mean_absolute_difference_as_percent_of_the_mean_size": 10.3, "mean_absolute_difference_in_changes_between_members_as_percent_of_their_mean_size": 13.8}, "ωB97M-V against r²SCAN+rVV10": {"on_each_member's_sign": {"agree": 3, "disagree": 0}, "on_each_pair's_order": {"agree": 3, "disagree": 0}, "mean_difference": -0.08, "mean_absolute_difference_as_percent_of_the_mean_size": 15.4, "mean_absolute_difference_in_changes_between_members_as_percent_of_their_mean_size": 15.4}, "RPBE against r²SCAN+rVV10": {"on_each_member's_sign": {"agree": 3, "disagree": 0}, "on_each_pair's_order": {"agree": 2, "disagree": 1}, "mean_difference": -0.01, "mean_absolute_difference_as_percent_of_the_mean_size": 14.7, "mean_absolute_difference_in_changes_between_members_as_percent_of_their_mean_size": 32.3}}}, {"quantity": "the energy for the atom to leave with its ligands, in eV", "methods_and_checks": ["A model of a step in thermal atomic layer etching. Materials and reagents are varied systematically, so this pair needn't be a known or workable etch. Each value is the energy of its equation's right side less the left, so a large positive one is a very unfavourable step. What isn't in square brackets is a gas. Each gas is the one written molecule, though some would condense or form dimers, as those of Al and Ga do strongly. Plane-wave PAW DFT, with no zero-point terms. Learned potentials proposed the structures, r²SCAN+rVV10 converged them, and any other method is a single point on those. RPBE has no dispersion term, so can put a state that dispersion binds, as it does a large adsorbed molecule, far too high. This sort missed our check against the temperatures at which chlorosilanes and TiCl₄ begin to etch fluoride powders, which tests only an order. Over 17 cases, the energy of an atom's whole removal from one flat face in r²SCAN+rVV10 put 28 of 38 like pairs (74%) in the measured order, where the mark was 75% and chance gives 50%. Those cases rest on seven slabs, and no other ligand or sort of surface was tested. With two or more ligands on the atom, one search alone can miss a far lower form. "], "members": [{"member": "1", "note": "[Al with 1 Br] → [vacancy] + AlF₂Br. The whole face can rebuild to a lower form. Its own record lists a doubt.", "r²SCAN+rVV10": 3.29, "HSE06-D3(BJ)": 3.26, "rev-vdW-DF2": 2.74, "RPBE": 1.62, "ωB97M-V": 3.16}, {"member": "2", "note": "[Al with 2 Br] → [vacancy] + AlFBr₂. The whole face can rebuild to a lower form. Its own record lists a doubt.", "r²SCAN+rVV10": 3.1, "HSE06-D3(BJ)": 3.22, "rev-vdW-DF2": 2.65, "RPBE": 1.54, "ωB97M-V": 3.03}, {"member": "3", "note": "[Al with 3 Br] → [vacancy] + AlBr₃. With 3 Br, the Al atom has moved 2.4 Å from its site. By DFT, the surface with 3 Br on its Al atom and 3 F fewer is metastable by about 0.6 eV. The whole face can rebuild to a lower form. Its own record lists a doubt.", "r²SCAN+rVV10": 2.43, "HSE06-D3(BJ)": 2.61, "rev-vdW-DF2": 2.06, "RPBE": 0.82, "ωB97M-V": 2.49}], "agreement": {"margin": 0.03, "all methods but RPBE": {"on_each_member's_sign": {"agree": 3, "disagree": 0}, "on_each_pair's_order": {"agree": 3, "disagree": 0}}, "all methods": {"on_each_member's_sign": {"agree": 3, "disagree": 0}, "on_each_pair's_order": {"agree": 3, "disagree": 0}}, "HSE06-D3(BJ) against r²SCAN+rVV10": {"on_each_member's_sign": {"agree": 3, "disagree": 0}, "on_each_pair's_order": {"agree": 3, "disagree": 0}, "mean_difference": 0.09, "mean_absolute_difference_as_percent_of_the_mean_size": 3.7, "mean_absolute_difference_in_changes_between_members_as_percent_of_their_mean_size": 24.4}, "rev-vdW-DF2 against r²SCAN+rVV10": {"on_each_member's_sign": {"agree": 3, "disagree": 0}, "on_each_pair's_order": {"agree": 3, "disagree": 0}, "mean_difference": -0.457, "mean_absolute_difference_as_percent_of_the_mean_size": 15.5, "mean_absolute_difference_in_changes_between_members_as_percent_of_their_mean_size": 20.9}, "ωB97M-V against r²SCAN+rVV10": {"on_each_member's_sign": {"agree": 3, "disagree": 0}, "on_each_pair's_order": {"agree": 3, "disagree": 0}, "mean_difference": -0.0467, "mean_absolute_difference_as_percent_of_the_mean_size": 2.9, "mean_absolute_difference_in_changes_between_members_as_percent_of_their_mean_size": 22.1}, "RPBE against r²SCAN+rVV10": {"on_each_member's_sign": {"agree": 3, "disagree": 0}, "on_each_pair's_order": {"agree": 3, "disagree": 0}, "mean_difference": -1.61, "mean_absolute_difference_as_percent_of_the_mean_size": 54.9, "mean_absolute_difference_in_changes_between_members_as_percent_of_their_mean_size": 12.8}}}, {"quantity": "the energy of the whole removal from this site, in eV", "methods_and_checks": ["A model of a step in thermal atomic layer etching. Materials and reagents are varied systematically, so this pair needn't be a known or workable etch. Each value is the energy of its equation's right side less the left, so a large positive one is a very unfavourable step. What isn't in square brackets is a gas. Each gas is the one written molecule, though some would condense or form dimers, as those of Al and Ga do strongly. Plane-wave PAW DFT, with no zero-point terms. Learned potentials proposed the structures, r²SCAN+rVV10 converged them, and any other method is a single point on those. RPBE has no dispersion term, so can put a state that dispersion binds, as it does a large adsorbed molecule, far too high. This sort missed our check against the temperatures at which chlorosilanes and TiCl₄ begin to etch fluoride powders, which tests only an order. Over 17 cases, the energy of an atom's whole removal from one flat face in r²SCAN+rVV10 put 28 of 38 like pairs (74%) in the measured order, where the mark was 75% and chance gives 50%. Those cases rest on seven slabs, and no other ligand or sort of surface was tested. With two or more ligands on the atom, one search alone can miss a far lower form. "], "members": [{"member": "1", "note": "[surface] + HBr → [vacancy] + AlF₂Br + HF. The whole face can rebuild to a lower form. Its own record lists a doubt.", "r²SCAN+rVV10": 3.54, "HSE06-D3(BJ)": 3.35, "rev-vdW-DF2": 3.01, "RPBE": 1.94, "ωB97M-V": 3.37}, {"member": "2", "note": "[surface] + 2 HBr → [vacancy] + AlFBr₂ + 2 HF. The whole face can rebuild to a lower form. Its own record lists a doubt.", "r²SCAN+rVV10": 3.76, "HSE06-D3(BJ)": 3.48, "rev-vdW-DF2": 3.25, "RPBE": 2.14, "ωB97M-V": 3.59}, {"member": "3", "note": "[surface] + 3 HBr → [vacancy] + AlBr₃ + 3 HF. The whole face can rebuild to a lower form. Its own record lists a doubt.", "r²SCAN+rVV10": 3.99, "HSE06-D3(BJ)": 3.6, "rev-vdW-DF2": 3.49, "RPBE": 2.34, "ωB97M-V": 3.81}], "agreement": {"margin": 0.03, "all methods but RPBE": {"on_each_member's_sign": {"agree": 3, "disagree": 0}, "on_each_pair's_order": {"agree": 3, "disagree": 0}}, "all methods": {"on_each_member's_sign": {"agree": 3, "disagree": 0}, "on_each_pair's_order": {"agree": 3, "disagree": 0}}, "HSE06-D3(BJ) against r²SCAN+rVV10": {"on_each_member's_sign": {"agree": 3, "disagree": 0}, "on_each_pair's_order": {"agree": 3, "disagree": 0}, "mean_difference": -0.287, "mean_absolute_difference_as_percent_of_the_mean_size": 7.6, "mean_absolute_difference_in_changes_between_members_as_percent_of_their_mean_size": 44.4}, "rev-vdW-DF2 against r²SCAN+rVV10": {"on_each_member's_sign": {"agree": 3, "disagree": 0}, "on_each_pair's_order": {"agree": 3, "disagree": 0}, "mean_difference": -0.513, "mean_absolute_difference_as_percent_of_the_mean_size": 13.6, "mean_absolute_difference_in_changes_between_members_as_percent_of_their_mean_size": 6.7}, "ωB97M-V against r²SCAN+rVV10": {"on_each_member's_sign": {"agree": 3, "disagree": 0}, "on_each_pair's_order": {"agree": 3, "disagree": 0}, "mean_difference": -0.173, "mean_absolute_difference_as_percent_of_the_mean_size": 4.6, "mean_absolute_difference_in_changes_between_members_as_percent_of_their_mean_size": 2.2}, "RPBE against r²SCAN+rVV10": {"on_each_member's_sign": {"agree": 3, "disagree": 0}, "on_each_pair's_order": {"agree": 3, "disagree": 0}, "mean_difference": -1.62, "mean_absolute_difference_as_percent_of_the_mean_size": 43.1, "mean_absolute_difference_in_changes_between_members_as_percent_of_their_mean_size": 11.1}}}, {"quantity": "the energy to take up the last ligand from another reagent, in eV", "methods_and_checks": ["A model of a step in thermal atomic layer etching. Materials and reagents are varied systematically, so this pair needn't be a known or workable etch. Each value is the energy of its equation's right side less the left, so a large positive one is a very unfavourable step. What isn't in square brackets is a gas. Each gas is the one written molecule, though some would condense or form dimers, as those of Al and Ga do strongly. Plane-wave PAW DFT, with no zero-point terms. Learned potentials proposed the structures, r²SCAN+rVV10 converged them, and any other method is a single point on those. RPBE has no dispersion term, so can put a state that dispersion binds, as it does a large adsorbed molecule, far too high. This sort missed our check against the temperatures at which chlorosilanes and TiCl₄ begin to etch fluoride powders, which tests only an order. Over 17 cases, the energy of an atom's whole removal from one flat face in r²SCAN+rVV10 put 28 of 38 like pairs (74%) in the measured order, where the mark was 75% and chance gives 50%. Those cases rest on seven slabs, and no other ligand or sort of surface was tested. With two or more ligands on the atom, one search alone can miss a far lower form. "], "members": [{"member": "1", "note": "[surface] + SiBr₄ → [Al with 1 Br] + SiFBr₃. The whole face can rebuild to a lower form. Its own record lists a doubt.", "r²SCAN+rVV10": -0.3, "HSE06-D3(BJ)": -0.31, "rev-vdW-DF2": -0.22, "RPBE": -0.13, "ωB97M-V": -0.33}, {"member": "2", "note": "[Al with 1 Br] + SiBr₄ → [Al with 2 Br] + SiFBr₃. The whole face can rebuild to a lower form. Its own record lists a doubt.", "r²SCAN+rVV10": -0.14, "HSE06-D3(BJ)": -0.24, "rev-vdW-DF2": -0.14, "RPBE": -0.18, "ωB97M-V": -0.18}, {"member": "3", "note": "[Al with 2 Br] + SiBr₄ → [Al with 3 Br] + SiFBr₃. With 3 Br, the Al atom has moved 2.4 Å from its site. By DFT, the surface with 3 Br on its Al atom and 3 F fewer is metastable by about 0.6 eV. The whole face can rebuild to a lower form. Its own record lists a doubt.", "r²SCAN+rVV10": 0.35, "HSE06-D3(BJ)": 0.33, "rev-vdW-DF2": 0.35, "RPBE": 0.46, "ωB97M-V": 0.23}], "agreement": {"margin": 0.03, "all methods but RPBE": {"on_each_member's_sign": {"agree": 3, "disagree": 0}, "on_each_pair's_order": {"agree": 3, "disagree": 0}}, "all methods": {"on_each_member's_sign": {"agree": 3, "disagree": 0}, "on_each_pair's_order": {"agree": 2, "disagree": 1}}, "HSE06-D3(BJ) against r²SCAN+rVV10": {"on_each_member's_sign": {"agree": 3, "disagree": 0}, "on_each_pair's_order": {"agree": 3, "disagree": 0}, "mean_difference": -0.0433, "mean_absolute_difference_as_percent_of_the_mean_size": 16.5, "mean_absolute_difference_in_changes_between_members_as_percent_of_their_mean_size": 13.8}, "rev-vdW-DF2 against r²SCAN+rVV10": {"on_each_member's_sign": {"agree": 3, "disagree": 0}, "on_each_pair's_order": {"agree": 3, "disagree": 0}, "mean_difference": 0.0267, "mean_absolute_difference_as_percent_of_the_mean_size": 10.1, "mean_absolute_difference_in_changes_between_members_as_percent_of_their_mean_size": 12.3}, "ωB97M-V against r²SCAN+rVV10": {"on_each_member's_sign": {"agree": 3, "disagree": 0}, "on_each_pair's_order": {"agree": 3, "disagree": 0}, "mean_difference": -0.0633, "mean_absolute_difference_as_percent_of_the_mean_size": 24.1, "mean_absolute_difference_in_changes_between_members_as_percent_of_their_mean_size": 13.8}, "RPBE against r²SCAN+rVV10": {"on_each_member's_sign": {"agree": 3, "disagree": 0}, "on_each_pair's_order": {"agree": 2, "disagree": 1}, "mean_difference": 0.08, "mean_absolute_difference_as_percent_of_the_mean_size": 40.5, "mean_absolute_difference_in_changes_between_members_as_percent_of_their_mean_size": 32.3}}}, {"quantity": "the energy of the whole removal from this site by that reagent, in eV", "methods_and_checks": ["A model of a step in thermal atomic layer etching. Materials and reagents are varied systematically, so this pair needn't be a known or workable etch. Each value is the energy of its equation's right side less the left, so a large positive one is a very unfavourable step. What isn't in square brackets is a gas. Each gas is the one written molecule, though some would condense or form dimers, as those of Al and Ga do strongly. Plane-wave PAW DFT, with no zero-point terms. Learned potentials proposed the structures, r²SCAN+rVV10 converged them, and any other method is a single point on those. RPBE has no dispersion term, so can put a state that dispersion binds, as it does a large adsorbed molecule, far too high. This sort missed our check against the temperatures at which chlorosilanes and TiCl₄ begin to etch fluoride powders, which tests only an order. Over 17 cases, the energy of an atom's whole removal from one flat face in r²SCAN+rVV10 put 28 of 38 like pairs (74%) in the measured order, where the mark was 75% and chance gives 50%. Those cases rest on seven slabs, and no other ligand or sort of surface was tested. With two or more ligands on the atom, one search alone can miss a far lower form. "], "members": [{"member": "1", "note": "[surface] + SiBr₄ → [vacancy] + AlF₂Br + SiFBr₃. The whole face can rebuild to a lower form. Its own record lists a doubt.", "r²SCAN+rVV10": 2.99, "HSE06-D3(BJ)": 2.95, "rev-vdW-DF2": 2.52, "RPBE": 1.49, "ωB97M-V": 2.83}, {"member": "2", "note": "[surface] + 2 SiBr₄ → [vacancy] + AlFBr₂ + 2 SiFBr₃. The whole face can rebuild to a lower form. Its own record lists a doubt.", "r²SCAN+rVV10": 2.66, "HSE06-D3(BJ)": 2.67, "rev-vdW-DF2": 2.29, "RPBE": 1.23, "ωB97M-V": 2.52}, {"member": "3", "note": "[surface] + 3 SiBr₄ → [vacancy] + AlBr₃ + 3 SiFBr₃. The whole face can rebuild to a lower form. Its own record lists a doubt.", "r²SCAN+rVV10": 2.34, "HSE06-D3(BJ)": 2.39, "rev-vdW-DF2": 2.05, "RPBE": 0.97, "ωB97M-V": 2.21}], "agreement": {"margin": 0.03, "all methods but RPBE": {"on_each_member's_sign": {"agree": 3, "disagree": 0}, "on_each_pair's_order": {"agree": 3, "disagree": 0}}, "all methods": {"on_each_member's_sign": {"agree": 3, "disagree": 0}, "on_each_pair's_order": {"agree": 3, "disagree": 0}}, "HSE06-D3(BJ) against r²SCAN+rVV10": {"on_each_member's_sign": {"agree": 3, "disagree": 0}, "on_each_pair's_order": {"agree": 3, "disagree": 0}, "mean_difference": 0.00667, "mean_absolute_difference_as_percent_of_the_mean_size": 1.3, "mean_absolute_difference_in_changes_between_members_as_percent_of_their_mean_size": 13.8}, "rev-vdW-DF2 against r²SCAN+rVV10": {"on_each_member's_sign": {"agree": 3, "disagree": 0}, "on_each_pair's_order": {"agree": 3, "disagree": 0}, "mean_difference": -0.377, "mean_absolute_difference_as_percent_of_the_mean_size": 14.1, "mean_absolute_difference_in_changes_between_members_as_percent_of_their_mean_size": 27.7}, "ωB97M-V against r²SCAN+rVV10": {"on_each_member's_sign": {"agree": 3, "disagree": 0}, "on_each_pair's_order": {"agree": 3, "disagree": 0}, "mean_difference": -0.143, "mean_absolute_difference_as_percent_of_the_mean_size": 5.4, "mean_absolute_difference_in_changes_between_members_as_percent_of_their_mean_size": 4.6}, "RPBE against r²SCAN+rVV10": {"on_each_member's_sign": {"agree": 3, "disagree": 0}, "on_each_pair's_order": {"agree": 3, "disagree": 0}, "mean_difference": -1.43, "mean_absolute_difference_as_percent_of_the_mean_size": 53.8, "mean_absolute_difference_in_changes_between_members_as_percent_of_their_mean_size": 20.0}}}]}